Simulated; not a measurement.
{"formula": "Ba3NpNb2O9", "space_group": "P-3m1", "property": "relaxed structure and formation energy", "method": {"name": "r²SCAN", "program": "dft", "known_error": "On compounds of Pa to Cm in our tests, with or without rVV10, it missed over 50 measured formation enthalpies by 0.07 to 0.08 eV per atom and 147 volumes by 2.2% on average."}, "notes": ["A learned potential took the relaxation's first steps, and DFT finished it. No distortion of lower symmetry was looked for, except any that an order of spins or orbitals brings, so the crystal may be unstable against one.", "The values with spin–orbit coupling rest on a further run, with no atom moved and the spins started along c. All the others leave it out. With Pa to Cm we haven't tested the coupling's effect on the formation energy against measurement, and it can differ much between functionals and between programs.", "The hull is built from a list of measured and predicted phases of these elements, in the same method. Most of those were relaxed by a learned potential and then loosely by DFT, which in a few left the potential's cell as it was.", "In our tests the cohesive energies of 22 transition metals missed by 0.4 eV per atom on average, and a compound carries its elements' errors in proportion.", "In our tests the cohesive energies of Th to Cm missed by up to 1 eV per atom.", "The states at the Fermi level are averaged over about 0.1 eV.", "A label such as Ba1 counts that element's sites, in the structure's order.", "The formation energy is relative to bcc Ba, α-Np, bcc Nb and O₂ molecules.", "Our list of phases has no other structure of this formula, so none was compared.", "A partly filled 5f shell has several states in r²SCAN, and a calculation can end in one that is up to 0.1 eV per atom above the lowest, with another gap and another ranking of the magnetic orders.", "The moments on neptunium are the spins alone, without the orbital moment, which opposes the spin and is usually as large or larger. The real moments on neptunium, and their order, may be quite different, or they may vanish.", "Neptunium has no stable isotope, so this crystal is radioactive.", "Without a U, r²SCAN can turn an insulating oxide or halide with moments into a metal.", "r²SCAN can give a metal moments that are too large, or that the real one lacks, and can choose the wrong order."], "values": {"formation_energy_eV_per_atom": -3.183, "energy_above_hull_meV_per_atom": 39, "cohesive_energy_eV_per_atom": 6.44, "band_gap_eV": 0.0, "states_at_fermi_level_per_eV_per_atom": 0.29, "unenhanced_sommerfeld_coefficient_mJ_per_K2_per_mol_of_atoms": 0.69, "density_g_per_cm3": 7.25, "volume_Å3_per_atom": 14.95, "magnetic_order": "antiferromagnetic", "kind_of_order_is_decided_in_this_method": true, "net_moment_μB_per_formula_unit": 0.0, "formation_energy_with_spin_orbit_eV_per_atom": -3.18, "band_gap_with_spin_orbit_eV": 0.0, "states_at_fermi_level_with_spin_orbit_per_eV_per_atom": 0.37, "dimensions_of_bonding": 3, "is_polar": false, "nearest_neighbours_Å": {"Nb–O": 2.04, "Np–O": 2.22, "Ba–O": 2.94}, "neighbours": {"Ba1": "12 O (6 at 2.95 and 6 at 2.97 Å) [BaO₁₂ cuboctahedron]", "Ba2": "12 O (3 at 2.94, 6 at 2.98 and 3 at 3.07 Å) [BaO₁₂ cuboctahedron]", "Np": "6 O at 2.22 Å [NpO₆ octahedron]", "Nb": "6 O (3 at 2.04 and 3 at 2.06 Å) [NbO₆ octahedron]", "O1": "2 Nb at 2.06 Å (180° apart) and 4 Ba (2 at 2.94 and 2 at 2.97 Å)", "O2": "1 Nb at 2.04 Å, 1 Np at 2.22 Å and 4 Ba (1 at 2.95, 2 at 2.98 and 1 at 3.07 Å)"}, "shortest_distances_of_other_pairs_Å": {"Ba–Nb": 3.53, "Ba–Np": 3.66}, "lowest_mixture_of_other_formulas": [{"formula": "BaNbO3", "space_group": "Pm-3m", "share_of_atoms": 0.667, "formation_energy_eV_per_atom": -3.116, "structure_is_from": "the Materials Project"}, {"formula": "BaNpO3", "space_group": "Pnma", "share_of_atoms": 0.333, "formation_energy_eV_per_atom": -3.433, "structure_is_by_analogy": true}], "energy_above_that_mixture_meV_per_atom": 39}, "structure": {"cell": {"a": 5.948, "c": 7.319}, "sites": [["Ba", "1a", 0, 0, 0], ["Ba", "2d", "1/3", "2/3", 0.3261], ["Np", "1b", 0, 0, 0.5], ["Nb", "2d", "1/3", "2/3", 0.8444], ["O", "3e", 0.5, 0, 0], ["O", "6i", 0.1735, 0.8265, 0.68]], "relaxed_in": "r²SCAN", "before_relaxation": {"source": "a calculated one from the Alexandria database", "space_group": "P-3m1", "cell": {"a": 6.001, "c": 7.375}, "sites": [["Ba", "1a", 0, 0, 0], ["Ba", "2d", "1/3", "2/3", 0.3274], ["Np", "1b", 0, 0, 0.5], ["Nb", "2d", "1/3", "2/3", 0.8416], ["O", "3e", 0.5, 0, 0], ["O", "6i", 0.1724, 0.8276, 0.6772]]}}, "notes_on_the_results": {"notes": ["Through its 12 O, Ba1 shares faces with 6 Ba, 2 Np and 6 Nb, and corners with 12 Ba. Through its 12 O, Ba2 shares faces with 6 Ba, 3 Np and 5 Nb, and corners with 12 Ba. Through its 6 O, Np shares faces with 8 Ba, and corners with 6 Nb. Through its 6 O, Nb shares faces with 8 Ba, and corners with 3 Np and 3 Nb (Nb–O–Nb 180°).", "Its Fermi level lies about 0.7 eV above a gap of about 0.7 eV, with 4 electrons between them for every 30 atoms. r²SCAN puts the filled 5f levels of neptunium too high and the empty ones too low, which can close a gap."]}, "run_times": {"relaxation_and_ground_state": ["The learned potential PET-OMat, first guess at the structure, which DFT may not use (15 atoms): 8 s on 4 vCPUs (AMD EPYC).", "r²SCAN single point, 6 runs (15 atoms): from 20 s (144 k-points, light settings) to 86 s (144 k-points, spin-polarised, light settings) on 4 vCPUs (Intel Xeon), summing to 5.5 min.", "r²SCAN single point, 19 runs (spin-polarised): from 18 s (15 atoms, 100 k-points, light settings) to 1.9 min (30 atoms, 243 k-points) on 16 vCPUs, summing to 16 min.", "r²SCAN relaxation, 3 runs (spin-polarised): from 32 s (15 atoms, 240 k-points, 2 steps) to 6.2 min (30 atoms, 144 k-points, 6 steps) on 16 vCPUs (Intel Xeon), summing to 10 min.", "r²SCAN single point with band energies (30 atoms, 243 k-points, bands at 99 k-points, spin-polarised): 4.4 min on 16 vCPUs (Intel Xeon).", "r²SCAN single point with density of states (30 atoms, 50 k-points, 400-point k-mesh for the density of states, spin-polarised): 39 s on 16 vCPUs (AMD EPYC).", "r²SCAN+SOC single point with density of states (30 atoms, 50 k-points, 400-point k-mesh for the density of states): 16 min on 16 vCPUs (Intel Xeon).", "Together these used 13 vCPU-hours."]}}